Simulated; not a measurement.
{"formula": "ScZrFe4", "space_group": "F-43m", "property": "electric field gradients and quadrupole couplings", "method": {"name": "r²SCAN", "program": "dft", "known_error": "In our tests on 74 crystals, none a known magnet or with a U, 83 quadrupole couplings lay typically 10% from the measured ones, but small ones can be far off, and in four salts with nearly degenerate d orbitals Fe's Mössbauer splittings were mostly 1.6 to 3 times too large."}, "notes": ["The gradients are for atoms at rest. Vzz is the tensor's principal value of largest size.", "The gradients are those of the magnetic state, whose order, uneven filling of the orbitals or slight distortion can give a site a gradient or an asymmetry that the structure's symmetry forbids. Where it makes a site's atoms differ, the largest is given.", "The remaining notes are on the crystal's structure and ground state.", "r²SCAN can give a metal moments that are too large, or that the real one lacks, and can choose the wrong order."], "structure": {"cell": {"a": 7.07}, "sites": [["Sc", "4a", 0, 0, 0], ["Zr", "4c", 0.25, 0.25, 0.25], ["Fe", "16e", 0.6253, 0.6253, 0.6253]], "relaxed_in": "r²SCAN", "starting_structure": "a calculated one from the Materials Project"}, "values": {"sites": {"Sc": {"Vzz_1e21_V_per_m2": 0.0}, "Zr": {"Vzz_1e21_V_per_m2": 0.0}, "Fe": {"Vzz_1e21_V_per_m2": -6.19, "asymmetry": 0.0, "Vzz_axis": "along ⟨111⟩"}}}, "ground_state": {"method": "r²SCAN", "program": "dft", "energy_above_hull_meV_per_atom": 0, "magnetic_order": "ferrimagnetic"}, "notes_on_the_results": {"notes": ["Among the atoms of Fe, Vzz lies along 4 different directions.", "By Löwdin's projections, Fe's d orbitals hold 6.78 electrons, and dxy + dx²−y² − (dxz + dyz)/2 − dz² is −0.08, with z along the axis of Vzz. These counts move charge from anions to cations, so they compare only between sites with like neighbours, and to about 0.03 electron. A positive imbalance makes Vzz more positive, but uneven p orbitals, which aren't counted, often outweigh it."]}, "run_times": {"this_property": ["r²SCAN single point with electric field gradients (6 atoms, 17×17×17 k-mesh, spin-polarised): 26 s on 16 vCPUs (AMD EPYC).", "r²SCAN single point with electric field gradients (6 atoms, 13×13×13 k-mesh, spin-polarised): 56 s on 4 vCPUs (AMD EPYC).", "r²SCAN single point (6 atoms, 1,024 k-points, spin-polarised): 39 s on 4 vCPUs (AMD EPYC).", "Together these used 13 vCPU-minutes."]}}